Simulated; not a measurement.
{"formula": "Ta2Mn3Al", "space_group": "P6_3/mmc", "property": "optical response and colour of a metal", "method": {"name": "r²SCAN", "program": "dft", "known_error": "In our tests on 21 metals, its reflectance near 633 nm missed the measured one by 4 percentage points in the median, but by 19 to 28 in copper, TiN and AuAl₂, and in an earlier test by 38 in VN."}, "notes": ["The spectrum is that of independent particles, without local fields or spin–orbit coupling. The free electrons' damping isn't calculated, but taken as 0.1 eV. The transitions between bands are smeared by 0.1 eV, and their lifetimes, which would smooth peaks and dips, are left out.", "A reflectance is a flat surface's at normal incidence, and the colour is that of its mirror reflection in daylight. They and ε are means over polarisations. The film is free-standing and has that mean ε, and the sunlight is AM1.5G. The sphere is far smaller than the wavelength, and a value for a range is a mean over photon energy.", "These are the figures of the magnetic order that is given, and can change much with that order. The plasma energy and colour can be far off if the moments are false. Its magnetic order, with its orbitals, has less symmetry than the structure, and so adds to any difference between polarisations. Domains, or warmth, would average that part out.", "The lowest plasmon is taken as the first energy at which ε₁ rises through zero with an ε₂ under 2, or under 5 if that zero is sharp. The strongest peak of energy loss can lie far higher. Over 8 eV ε₁ often grazes zero, so the plasmon can be many eV wide, and another zero could have counted. Its energy hasn't been tested against measurement.", "The remaining notes are on the crystal's structure and ground state.", "r²SCAN can give a metal moments that are too large, or that the real one lacks, and can choose the wrong order."], "caution": "The crystal's structure or ground state is in some doubt; see the notes after the results.", "values": {"unscreened_plasma_energy_of_free_electrons_eV": 1.92, "polarisation_of_plasmon_and_onset": "across c", "lowest_plasmon_eV": 19.98, "interband_onset_eV": null, "reflectance_percent": {"450 nm": 53, "550 nm": 55, "633 nm": 59, "650 nm": 59}, "permittivity_at_633_nm": {"ε1": 1.6, "ε2": 29}, "interband_ε2": {"0.5 eV": 77, "0.75 eV": 56, "1 eV": 44, "1.25 eV": 37, "1.5 eV": 34, "2 eV": 28, "3 eV": 19, "5 eV": 9.3}, "colour_CIELAB": {"L*": 80, "a*": 2, "b*": 3, "C*": 3}, "sunlight_absorbed_by_an_opaque_piece_percent": 41, "daylight_through_a_10_nm_film_percent": 18, "width_of_hyperbolic_range_eV": null, "absorption_of_a_small_sphere_in_water_um2_per_um3": {"400 to 700 nm": 12, "700 to 1350 nm": 3.7}, "mean_interband_ε2_from_800_to_2500_nm": 47}, "structure": {"cell": {"a": 4.94, "c": 8.157}, "sites": [["Ta", "4f", "1/3", "2/3", 0.0657], ["Mn", "6h", 0.8277, 0.6554, 0.25], ["Al", "2a", 0, 0, 0]], "relaxed_in": "r²SCAN", "starting_structure": "a guess, made by putting other elements into another crystal's structure, and relaxing or resizing it with learned potentials"}, "ground_state": {"method": "r²SCAN", "program": "dft", "energy_above_hull_meV_per_atom": 0, "magnetic_order": "antiferromagnetic"}, "notes_on_the_results": {"notes": ["The free electrons' plasma energy is 1.92 eV (2.1 across c and 1.6 along c). The plasmon is given for light polarised across c, where the crystal conducts best. That polarisation's ε₁ first rises through zero at 0.21 eV, but with an ε₂ of 103 that is too damped to count as a plasmon. The lowest zero that is sharp, or has little loss, is the plasmon at 19.98 eV.", "For light polarised across c, the ε₂ of the transitions between bands is already over 1 at 0.3 eV, the lowest energy that is looked at, so no onset is given. A clear window, in which it stays under 1 just above the plasmon, is looked for only where the plasmon lies under 5 eV.", "At 633 nm, by axis, ε is 3.5 + 29i across c and −2.2 + 29i along c. Depending on the polarisation, the reflectance runs from 55 to 61%, a contrast of 6 points.", "The absorption of a small sphere of it in water has no strong, clear peak between 0.5 and 5 eV, but rises to 58 μm² per μm³ by 5 eV. The sphere's plasmon needs ε₁ near −3.5 and a small ε₂.", "From 1.77 eV to 3.06 eV, ε₁ is negative for one polarisation and positive for another, and that is the widest of several such stretches. But to count as hyperbolic it has to be larger in size than ε₂ in both, and no such range is 0.05 eV wide. Within that stretch it comes nearest at 2.08 eV, where ε is 1.1 + 27i across c and −3.9 + 25i along c.", "The order of its spins splits polarisations that the structure makes alike, so its contrast between polarisations and any hyperbolic range may owe something to that order, and aren't given as values.", "The remaining notes are on the crystal's structure and ground state.", "A non-collinear magnetic order, of which none was calculated, is likely to be lower.", "In its magnetic order, a distortion strains the crystal by up to 1.6% and shifts atoms by up to 0.04 Å, which is averaged out in the structure that is given."]}, "run_times": {"this_property": ["r²SCAN single point with independent-particle optics (12 atoms, 480 k-points, 240-point k-mesh for the optics, 181 bands, k·p interpolation between the k-points, spin-polarised): 1.9 min on 16 vCPUs (AMD EPYC)."]}}